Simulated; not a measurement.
{"formula": "Sr2CuO3", "space_group": "Immm", "property": "altermagnetism and spin splitting", "method": {"name": "r²SCAN", "program": "dft", "known_error": "Its classing of a given order agreed with a second analysis for all 137 antiferromagnets in our tests, so it is as sure as the calculated order and structure."}, "notes": ["The remaining notes are on the crystal's structure and ground state.", "r²SCAN can choose the wrong magnetic order, or give one to a crystal that really has none."], "caution": "The crystal's structure or ground state is in some doubt; see the notes after the results.", "values": {"is_altermagnet": false, "largest_spin_moment_within_a_sphere_μB": 0.46}, "measured": ["Measured: ordered moment 0.06 μB (orthorhombic chain cuprate, single crystal, for Cu, muon spin rotation and neutron diffraction).", "Measured: ordered moment 0.06 μB (for Cu)."], "structure": {"cell": {"a": 3.51, "b": 3.915, "c": 12.639}, "sites": [["Sr", "4i", 0, 0, 0.3528], ["Cu", "2a", 0, 0, 0], ["O", "2d", 0.5, 0, 0.5], ["O", "4i", 0, 0, 0.1544]], "relaxed_in": "r²SCAN", "starting_structure": "a measured one from the Crystallography Open Database"}, "ground_state": {"method": "r²SCAN", "program": "dft", "energy_above_hull_meV_per_atom": 0, "magnetic_order": "antiferromagnetic"}, "notes_on_the_results": {"notes": ["In the calculated order, spins are opposed in all of the Cu–Cu pairs at 3.51 Å and in all at 3.92 Å. The real crystal's pattern can be another.", "It isn't an altermagnet, since a translation takes one spin's atoms to the other's, which makes the two spins' bands the same at every k-point. None of the orders that were searched is one.", "The remaining notes are on the crystal's structure and ground state.", "Without a U, the gap in r²SCAN of a compound with moments on an open d shell can be several times too narrow."]}}